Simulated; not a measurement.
{"material": "amorphous Sn₆₈Al₁₈In₁₄ oxide", "family": "amorphous oxide semiconductors", "design": {"base": "Sn", "second": "Al", "second_percent": 18, "third": "In", "third_percent": 14, "fourth": null, "fourth_percent": 0}, "nominal_atomic_percent": {"Al": 6.34, "In": 4.93, "O": 64.79, "Sn": 23.94}, "method": "One cell of this glass, which learned potentials quenched from the melt and DFT then relaxed. One cell's values scatter about the glass's. Springs kept the hot anions from pairing. So fast a quench leaves more disorder than a real glass has, and the composition may really crystallise or unmix. VASP then calculated the cells in r²SCAN+rVV10 at one k-point, without spin. A cell counts as relaxed if no force is over 0.15 eV/Å. A learned potential proposes how the ions follow a strain or a field, and directions in which it slides are pinned. That can leave one cell's modulus a fifth too high. The moduli are Voigt's averages, an upper bound. Neighbours are counted within 1.32 times the cation's usual distance to its three nearest anions, and their means are over the cations. The mean bond length averages each kind of bond's median. The formation energy is from the elements' crystals and molecules, whose runs had their own cutoff and k-meshes, with no correction. The electrons' responses are plain r²SCAN's. ε∞ is from our DFT code, by perturbation theory on a 3×3×3 mesh, with the cells as VASP had relaxed them. The ions' part of κ is VASP's, with Born charges from a finite field at one k-point. The spectrum is VASP's, of independent electrons on a 3×3×3 mesh, with the empty bands raised by HSE06's shift. Tauc's line is fitted where α is 30,000 to 200,000 per cm, and no gap is given where it ends well below the cells' lowest transitions. The index is at 633 nm, from our DFT code's ε∞, with that spectrum's dispersion.", "check_against_measurements": {"summary": "Against measurements on dense films and bulk glasses of oxides and oxynitrides, this method's mean error, and its root-mean-square error in a change, were: density 1% low and 5% (45 cases); Young's modulus 18% low and 21% (29 cases); index 1% high and 3% (34 cases); dielectric constant κ 3% low and 37% (76 cases); Tauc gap 13% low and 23% (31 cases, and 1 with no value). Over amorphous materials of all sorts, they were 1% high and 2% for 50 bond lengths, and 1% high and 13% for 53 coordination numbers. No formation energy or thermal conductivity was compared. Those cases had ε∞ from VASP's finite field at one k-point, so the index and κ with our DFT code's ε∞ haven't been compared with measurements.", "properties": {"density": {"bar": "met", "least_change_taken_as_resolved": "12%"}, "Young's modulus": {"bar": "missed, with an error in a change of 21% (23% among films), against a bar of 11% and 64% for predicting no change", "least_change_taken_as_resolved": "26%"}, "refractive index": {"bar": "missed, with an error in a change of 4.1% among films, against a bar of 3.5% and 19% for predicting no change", "least_change_taken_as_resolved": "7%"}, "dielectric constant κ": {"bar": "missed, with an error in a change of 37% (45% among films), against a bar of 15% and 90% for predicting no change", "least_change_taken_as_resolved": "57%"}, "mean bond length": {"bar": "missed, with an error in a change of 2.7% among films, against a bar of 2% and 22% for predicting no change", "least_change_taken_as_resolved": "4%"}, "mean coordination number": {"bar": "missed, with an error in a change of 13% (15% among films), against a bar of 10% and 69% for predicting no change", "least_change_taken_as_resolved": "17%"}}}, "atoms_in_the_cell": {"Al": 7, "In": 5, "O": 66, "Sn": 24}, "density_g_per_cm3": 6.278, "youngs_modulus_gpa": 148.96, "mean_coordination": 5.806, "mean_bond_length_angstrom": 2.055, "formation_energy_ev_per_atom": -1.991, "static_dielectric_constant": 14.281, "refractive_index": 2.087, "bulk_modulus_gpa": 118.766, "shear_modulus_gpa": 57.694, "electronic_dielectric_constant": 4.163, "hse06_gap_between_levels_at_gamma_ev": 2.48, "failures": [], "structure_from_the_learned_potential": {"cubic_cell_side_angstrom": 10.743, "positions_angstrom": {"Al": [[6.096, 5.638, 7.878], [9.651, 1.949, 9.767], [3.887, 10.052, 0.292], [9.246, 6.911, 1.267], [6.322, 7.985, 9.647], [7.094, 0.695, 4.616], [5.327, 3.202, 4.964]], "In": [[10.33, 1.834, 4.418], [1.038, 8.475, 10.214], [10.398, 8.792, 4.052], [3.946, 8.643, 7.816], [10.543, 9.964, 7.195]], "O": [[6.962, 3.595, 5.643], [5.35, 6.436, 9.331], [2.764, 6.267, 3.812], [8.726, 9.151, 7.654], [2.485, 1.416, 7.206], [5.405, 4.087, 0.475], [4.737, 6.585, 1.659], [0.467, 2.603, 9.268], [4.228, 10.143, 6.374], [5.938, 1.884, 3.965], [7.467, 9.338, 10.123], [1.99, 10.114, 0.499], [7.672, 6.705, 8.621], [9.838, 4.525, 8.428], [7.049, 4.149, 8.399], [3.549, 3.807, 5.145], [4.625, 0.922, 0.71], [2.731, 7.638, 9.135], [3.591, 1.016, 4.458], [7.564, 3.849, 2.614], [0.434, 6.822, 8.66], [1.606, 4.522, 7.665], [10.319, 2.279, 2.185], [4.822, 8.575, 10.556], [2.267, 7.425, 1.081], [10.107, 5.537, 0.173], [5.467, 4.77, 3.966], [1.1, 2.933, 5.351], [3.616, 2.558, 9.083], [2.031, 1.922, 0.427], [8.249, 8.544, 4.912], [5.015, 2.449, 6.637], [10.403, 8.004, 6.11], [3.557, 10.55, 9.203], [1.446, 1.042, 3.357], [7.652, 6.025, 0.64], [7.234, 0.642, 6.361], [8.603, 3.092, 10.639], [1.635, 4.079, 2.553], [4.057, 9.655, 2.126], [9.364, 2.659, 6.351], [1.847, 9.193, 6.94], [9.89, 8.276, 0.286], [10.173, 10.063, 2.417], [2.667, 4.846, 10.421], [9.934, 4.261, 4.159], [6.0, 8.9, 8.095], [8.756, 1.192, 8.463], [4.605, 4.996, 7.084], [9.926, 0.62, 0.16], [8.889, 5.605, 6.098], [0.249, 10.704, 5.346], [8.476, 1.331, 3.811], [6.261, 10.179, 3.691], [7.372, 6.297, 3.331], [0.892, 5.731, 5.564], [0.603, 10.347, 9.009], [6.37, 6.595, 6.324], [10.318, 6.911, 2.819], [1.916, 8.921, 3.991], [7.405, 0.625, 1.333], [3.953, 2.654, 2.447], [6.2, 1.227, 8.679], [7.996, 8.297, 1.975], [3.316, 7.168, 6.42], [4.933, 7.749, 4.112]], "Sn": [[2.453, 2.752, 3.781], [6.806, 8.254, 3.582], [8.698, 9.861, 0.921], [4.497, 0.874, 7.713], [3.291, 7.908, 2.781], [3.755, 6.652, 10.601], [0.793, 4.884, 9.558], [3.812, 2.923, 0.416], [1.892, 1.133, 9.256], [0.804, 5.507, 3.54], [8.024, 4.772, 4.447], [8.396, 2.224, 1.849], [2.388, 10.403, 5.321], [0.747, 0.689, 1.542], [4.443, 6.052, 5.207], [4.815, 0.711, 2.752], [8.3, 7.432, 6.679], [6.16, 5.194, 1.947], [7.524, 2.484, 7.284], [3.245, 3.491, 7.187], [7.376, 10.385, 8.375], [1.372, 7.165, 6.914], [8.382, 4.998, 9.774], [10.547, 4.245, 6.444]]}}, "structure_relaxed_by_dft": {"cubic_cell_side_angstrom": 10.728, "positions_angstrom": {"Al": [[6.085, 5.633, 7.864], [9.633, 1.944, 9.751], [3.876, 10.039, 0.279], [9.233, 6.897, 1.275], [6.322, 7.973, 9.627], [7.083, 0.688, 4.606], [5.325, 3.202, 4.946]], "In": [[10.318, 1.843, 4.408], [1.028, 8.454, 10.199], [10.388, 8.788, 4.053], [3.946, 8.625, 7.812], [10.527, 9.972, 7.185]], "O": [[6.95, 3.603, 5.631], [5.342, 6.428, 9.315], [2.759, 6.26, 3.808], [8.721, 9.139, 7.648], [2.483, 1.405, 7.18], [5.398, 4.092, 0.472], [4.735, 6.59, 1.654], [0.465, 2.599, 9.26], [4.235, 10.127, 6.367], [5.939, 1.887, 3.946], [7.455, 9.329, 10.107], [1.985, 10.085, 0.504], [7.659, 6.696, 8.619], [9.818, 4.51, 8.427], [7.034, 4.147, 8.387], [3.549, 3.8, 5.139], [4.621, 0.922, 0.692], [2.72, 7.612, 9.118], [3.596, 1.011, 4.442], [7.553, 3.845, 2.612], [0.422, 6.808, 8.657], [1.613, 4.515, 7.673], [10.306, 2.279, 2.169], [4.811, 8.569, 10.516], [2.258, 7.401, 1.077], [10.093, 5.523, 0.193], [5.433, 4.764, 3.945], [1.108, 2.929, 5.361], [3.62, 2.556, 9.056], [2.031, 1.911, 0.415], [8.235, 8.54, 4.918], [5.023, 2.442, 6.618], [10.391, 7.993, 6.102], [3.546, 10.535, 9.185], [1.445, 1.047, 3.345], [7.636, 6.017, 0.652], [7.216, 0.639, 6.35], [8.58, 3.082, 10.621], [1.635, 4.08, 2.546], [4.049, 9.645, 2.111], [9.341, 2.663, 6.336], [1.844, 9.189, 6.941], [9.865, 8.26, 0.283], [10.163, 10.045, 2.41], [2.666, 4.827, 10.41], [9.929, 4.25, 4.135], [6.007, 8.882, 8.068], [8.752, 1.189, 8.442], [4.597, 4.991, 7.075], [9.897, 0.616, 0.16], [8.896, 5.601, 6.096], [0.253, 10.698, 5.334], [8.47, 1.318, 3.807], [6.25, 10.16, 3.688], [7.367, 6.288, 3.341], [0.898, 5.718, 5.568], [0.6, 10.332, 9.002], [6.368, 6.583, 6.311], [10.298, 6.909, 2.826], [1.924, 8.913, 3.997], [7.374, 0.621, 1.339], [3.945, 2.649, 2.427], [6.195, 1.23, 8.676], [7.975, 8.284, 1.98], [3.306, 7.158, 6.416], [4.92, 7.74, 4.112]], "Sn": [[2.453, 2.751, 3.772], [6.794, 8.238, 3.592], [8.677, 9.844, 0.924], [4.5, 0.872, 7.701], [3.283, 7.901, 2.775], [3.749, 6.63, 10.585], [0.788, 4.875, 9.56], [3.814, 2.914, 0.401], [1.886, 1.13, 9.23], [0.805, 5.505, 3.543], [8.032, 4.768, 4.445], [8.379, 2.219, 1.848], [2.391, 10.399, 5.326], [0.746, 0.684, 1.532], [4.426, 6.046, 5.197], [4.82, 0.707, 2.734], [8.29, 7.422, 6.676], [6.143, 5.189, 1.958], [7.503, 2.488, 7.269], [3.245, 3.485, 7.171], [7.37, 10.376, 8.359], [1.366, 7.161, 6.915], [8.36, 4.987, 9.771], [10.542, 4.235, 6.454]]}}, "run_times": ["melt and quench on the learned potential PET-MAD-S 1.6, 6 runs (97 to 102 atoms): 4,789 to 7,122 s each on 4 vCPUs (Intel Xeon).", "r²SCAN response to a field in our DFT code, 4 runs (97 to 102 atoms): 25 to 28 s each on one H100."]}